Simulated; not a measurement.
{"formula": "Ba4Pd", "space_group": "P2/m", "property": "magnetic ground state among collinear orders", "method": {"name": "r²SCAN+rVV10", "program": "dft", "known_error": "On metals with no moment on V to Ni or in an f shell in our tests, it told rightly whether a magnet has a net moment or is an antiferromagnet in 4 of 7, gave moments to 7 of 18 that have no magnetic order, and made weak magnets' moments several times too large. Its competing phases and elements may have used any of our builds. Put on one zero, their energies agreed within 0.13 meV per atom in nine of ten, but about one magnetic run in fifty ended in another state."}, "notes": ["r²SCAN+rVV10 can give a metal moments that are too large, or that the real one lacks, and can choose the wrong order."], "caution": "Some of these results are doubtful; see the notes after them.", "values": {"magnetic_order": "ferromagnetic", "kind_of_order_is_decided_in_this_method": false, "net_moment_μB_per_formula_unit": 0.3, "magnetisation_T": 0.014, "spin_polarisation_at_fermi_level_percent": -8, "list_of_orders": [{"order": "parallel spins", "energy_meV_per_magnetic_atom": 0}, {"order": "no moments", "energy_meV_per_magnetic_atom": 61}]}, "structure": {"cell": {"a": 7.475, "b": 4.728, "c": 7.491, "beta": 97.2}, "sites": [["Ba", "2m", 0.266, 0, 0.7125], ["Ba", "2n", 0.224, 0.5, 0.1991], ["Pd", "1a", 0, 0, 0]], "relaxed_in": "r²SCAN+rVV10", "starting_structure": "a calculated one from the Open Quantum Materials Database"}, "ground_state": {"method": "r²SCAN+rVV10", "program": "dft", "energy_above_hull_meV_per_atom": 0}, "notes_on_the_results": {"notes": ["A rougher run with slight opposed spins ended close enough in energy to parallel spins that those may not be the lowest, so the kind of order isn't decided.", "By their coarse meshes of k-points, the list's energies can be several meV off.", "The polarisation is averaged over about 0.1 eV, and is negative since it favours the minority spin.", "The moment lies between the atoms.", "This is the lowest state found from seven collinear starts. The list's distances and energies, per Pd, are from rougher runs with fewer k-points, on the structure relaxed from parallel spins. With the two compared states relaxed and with the full k-points, the best other state lies 56 meV per Pd higher. Most of the moment lies outside the spheres of the atoms that count as magnetic, so these energies aren't couplings between those atoms' spins. One rougher run, whose opposed spins are slight within the atomic spheres, ended 26 meV per Pd above parallel spins, and isn't counted among the other states. So parallel spins may lead by less or not at all."]}}